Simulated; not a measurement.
{"formula": "BaCo2S3", "space_group": "Cmcm", "property": "magnetic ground state among collinear orders", "method": {"name": "r²SCAN", "program": "dft", "known_error": "On insulators without a U in our tests, it told rightly whether a magnet has a net moment or is an antiferromagnet in 124 of 135, missed measured ordered moments by 0.4 μB on average, and gave an order to 9 of 22 that really have none. Its competing phases and elements may have used one too. Put on one zero, their energies agreed within 0.13 meV per atom in nine of ten, but about one magnetic run in fifty ended in another state."}, "notes": ["The moments are spins alone, and a site's is that within a sphere whose radius is about 0.4 of its atom's shortest bond.", "r²SCAN's large moments can open a gap in a chalcogenide or pnictide of Fe, Co or Ni that is really a metal, as FeSe is, though a real gap may also be over twice as wide."], "caution": "Some of these results are doubtful; see the notes after them.", "values": {"magnetic_order": "antiferromagnetic", "kind_of_order_is_decided_in_this_method": false, "net_moment_μB_per_formula_unit": 0.0, "site_moments_μB": {"Co": [2.01, -2.01]}, "list_of_orders": [{"order": "spins opposed in half of the Co–Co pairs at 2.55 Å, half at 2.64 Å, half at 5.83 Å and half at 5.86 Å", "energy_meV_per_magnetic_atom": -38}, {"order": "spins opposed in none of the Co–Co pairs at 2.55 Å, all at 2.64 Å, all at 5.83 Å and none at 5.86 Å", "energy_meV_per_magnetic_atom": -17.7}, {"order": "the ground state's order (spins opposed in none of the Co–Co pairs at 2.55 Å, all at 2.64 Å, half at 5.83 Å and none at 5.86 Å)", "energy_meV_per_magnetic_atom": -16.9}, {"order": "spins opposed in all of the Co–Co pairs at 2.55 Å, all at 2.64 Å, all at 5.83 Å and all at 5.86 Å", "energy_meV_per_magnetic_atom": -15.4}, {"order": "parallel spins", "energy_meV_per_magnetic_atom": 0}]}, "structure": {"cell": {"a": 8.892, "b": 11.063, "c": 5.395}, "sites": [["Ba", "4c", 0, 0.1873, 0.25], ["Co", "8e", 0.3411, 0, 0], ["S", "4c", 0, 0.6096, 0.25], ["S", "8g", 0.209, 0.8803, 0.25]], "relaxed_in": "r²SCAN", "starting_structure": "a calculated one from the Alexandria database"}, "ground_state": {"method": "r²SCAN", "program": "dft", "energy_above_hull_meV_per_atom": 55}, "notes_on_the_results": {"notes": ["By their coarse meshes of k-points, the list's energies can be several meV off.", "The magnetic order is undecided, since the runs disagree on how the lowest states rank. One of them has a net moment of 3.0 μB per formula unit, and the values are for another. Spins are opposed in all of the Co–Co pairs at 2.70 Å and in none at 2.83 Å.", "This is the lowest state found from 20 collinear starts. The list's distances and energies, per Co, are from rougher runs with fewer k-points, on the structure relaxed from parallel spins. With the two compared states relaxed and with the full k-points, this state lies 82 meV per Co below parallel spins. The order that is lowest in the list was relaxed too, and ended clearly higher. The list leaves out further states, from −13.1 up.", "In its magnetic order, a distortion strains the crystal by up to 0.3% and shifts atoms by up to 0.05 Å, which is averaged out in the structure that is given."]}}